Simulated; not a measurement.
{"material": "amorphous Sc₀.₈Si₀.₂O₁.₁₆N₀.₂₉ on GaN", "family": "amorphous insulators on GaN and silicon carbide", "design": {"channel": "GaN", "host": "Sc", "guest": "Si", "share": 0.2, "nitrogen": 0.2}, "what": "one periodic stack of amorphous Sc₀.₈Si₀.₂O₁.₁₆N₀.₂₉ and GaN(0001), with two interfaces", "formula": "Ga120Sc40H18N136O65Si10", "method": "Quenched from the melt with the learned potential PET-MAD, and partly relaxed in r²SCAN with the channel's inner planes held. The barriers use this stack's line-up, HSE06 edges for the channel, and dielectric-dependent PBE0 edges for the vibrating glass. The channel is two mirrored halves, whose backs are capped with hydrogen and face each other across a gap.", "check_against_measurements": {"summary": "Barriers for holes were compared with 18 photoemission values from three groups, mostly of simple oxides on GaN. A change of insulator within one group's values was 0.63 eV off, against 1.03 eV for predicting no change, but among the metal oxides alone it was hardly better than predicting no change. Barriers for electrons failed the same check (1.6 eV off, no better than no change), and oxynitrides, the interface's own dipole and the other properties are unchecked.", "properties": {"barrier for holes": {"bar": "missed, with an error in a change of 0.63 eV, where 0.5 was allowed and predicting no change gives 1.03", "least_change_taken_as_resolved": "0.65 eV"}}, "failed": {"barrier for electrons": "an error in a change of 1.63 eV, against a bar of 0.50 and 1.60 for predicting no change"}}, "known_limit": "Against 12 measured cases on GaN and SiC, ten of this method's conduction edges were within about 0.8 eV, as often high as low. MgO's was about 3 eV too low, and that of an oxide of Al and Ti 1.5 eV too high. So a change in the barrier for electrons between insulators was no better than predicting none.", "caveats": ["By our own rule, a cell is partly crystallised if its cations' strongest Bragg peak is over half a perfect crystal's. Glassy ones have 0.15 to 0.4 of it, and some lie between.", "The hybrid's gaps of these glasses can miss those of real films by about 2 eV either way. Silica's is 9.9 eV against a measured 8.9 (Afanas'ev and Stesmans, 2000), and MgO's barriers on GaN are 2.3 eV for holes and 0.1 for electrons, against a measured 1.2 and 2.8 (Supardan and colleagues, 2019)."], "quench_ps": 13.8, "partly_crystallised": false, "strongest_bragg_peak_of_the_cations": 0.283, "barriers_ev": {"electrons": 1.867, "holes": -0.172}, "r2scan_gap_at_one_k_point_ev": 1.008, "largest_force_left_ev_angstrom": 0.048, "structure_from_learned_potential": {"lattice_angstrom": [[9.567, 5.524, 0.0], [-9.567, 5.524, 0.0], [0.0, 0.0, 46.721]], "sites_fractional": [["Ga", 0.9975, 0.5001, 0.596], ["Ga", 0.1669, 0.8275, 0.6031], ["Ga", 0.9976, 0.0013, 0.601], ["Ga", 0.1636, 0.3334, 0.598], ["Ga", 0.3384, 0.6762, 0.5994], ["Ga", 0.3327, 0.1659, 0.6003], ["Ga", 0.5045, 0.5034, 0.5991], ["Ga", 0.6699, 0.8368, 0.5997], ["Ga", 0.502, 0.0046, 0.6027], ["Ga", 0.6673, 0.3359, 0.5985], ["Ga", 0.8368, 0.6654, 0.6037], ["Ga", 0.8346, 0.1693, 0.6012], ["N", 0.168, 0.6666, 0.5862], ["N", 0.3312, 0.9973, 0.5881], ["N", 0.1673, 0.1672, 0.5866], ["N", 0.3354, 0.5045, 0.5875], ["N", 0.5044, 0.8406, 0.5869], ["N", 0.4985, 0.3332, 0.5867], ["N", 0.672, 0.6692, 0.587], ["N", 0.8343, 0.0043, 0.5862], ["N", 0.6679, 0.1686, 0.5871], ["N", 0.8316, 0.5026, 0.5851], ["N", 0.0024, 0.8337, 0.5892], ["N", 0.9979, 0.3326, 0.5853], ["Ga", 0.1675, 0.6678, 0.5444], ["Ga", 0.3331, 0.9991, 0.5458], ["Ga", 0.1667, 0.166, 0.5448], ["Ga", 0.3338, 0.501, 0.5448], ["Ga", 0.5013, 0.8352, 0.545], ["Ga", 0.4996, 0.333, 0.5446], ["Ga", 0.6685, 0.6674, 0.5452], ["Ga", 0.8338, 0.0009, 0.5448], ["Ga", 0.6668, 0.1661, 0.5452], ["Ga", 0.8324, 0.5011, 0.5441], ["Ga", 0.0003, 0.8329, 0.5462], ["Ga", 0.9988, 0.3322, 0.544], ["N", 0.0, 0.5, 0.5313], ["N", 0.1667, 0.8333, 0.5313], ["N", 0.0, 0.0, 0.5313], ["N", 0.1667, 0.3333, 0.5313], ["N", 0.3333, 0.6667, 0.5313], ["N", 0.3333, 0.1667, 0.5313], ["N", 0.5, 0.5, 0.5313], ["N", 0.6667, 0.8333, 0.5313], ["N", 0.5, 0.0, 0.5313], ["N", 0.6667, 0.3333, 0.5313], ["N", 0.8333, 0.6667, 0.5313], ["N", 0.8333, 0.1667, 0.5313], ["Ga", 0.0, 0.5, 0.4894], ["Ga", 0.1667, 0.8333, 0.4894], ["Ga", 0.0, 0.0, 0.4894], ["Ga", 0.1667, 0.3333, 0.4894], ["Ga", 0.3333, 0.6667, 0.4894], ["Ga", 0.3333, 0.1667, 0.4894], ["Ga", 0.5, 0.5, 0.4894], ["Ga", 0.6667, 0.8333, 0.4894], ["Ga", 0.5, 0.0, 0.4894], ["Ga", 0.6667, 0.3333, 0.4894], ["Ga", 0.8333, 0.6667, 0.4894], ["Ga", 0.8333, 0.1667, 0.4894], ["N", 0.1667, 0.6667, 0.4757], ["N", 0.3333, 1.0, 0.4757], ["N", 0.1667, 0.1667, 0.4757], ["N", 0.3333, 0.5, 0.4757], ["N", 0.5, 0.8333, 0.4757], ["N", 0.5, 0.3333, 0.4757], ["N", 0.6667, 0.6667, 0.4757], ["N", 0.8333, 1.0, 0.4757], ["N", 0.6667, 0.1667, 0.4757], ["N", 0.8333, 0.5, 0.4757], ["N", 0.0, 0.8333, 0.4757], ["N", 1.0, 0.3333, 0.4757], ["Ga", 0.1667, 0.6667, 0.4338], ["Ga", 0.3333, 1.0, 0.4338], ["Ga", 0.1667, 0.1667, 0.4338], ["Ga", 0.3333, 0.5, 0.4338], ["Ga", 0.5, 0.8333, 0.4338], ["Ga", 0.5, 0.3333, 0.4338], ["Ga", 0.6667, 0.6667, 0.4338], ["Ga", 0.8333, 1.0, 0.4338], ["Ga", 0.6667, 0.1667, 0.4338], ["Ga", 0.8333, 0.5, 0.4338], ["Ga", 0.0, 0.8333, 0.4338], ["Ga", 1.0, 0.3333, 0.4338], ["N", 0.0, 0.5, 0.4201], ["N", 0.1667, 0.8333, 0.4201], ["N", 0.0, 0.0, 0.4201], ["N", 0.1667, 0.3333, 0.4201], ["N", 0.3333, 0.6667, 0.4201], ["N", 0.3333, 0.1667, 0.4201], ["N", 0.5, 0.5, 0.4201], ["N", 0.6667, 0.8333, 0.4201], ["N", 0.5, 0.0, 0.4201], ["N", 0.6667, 0.3333, 0.4201], ["N", 0.8333, 0.6667, 0.4201], ["N", 0.8333, 0.1667, 0.4201], ["Ga", 0.0, 0.5, 0.3782], ["Ga", 0.1667, 0.8333, 0.3782], ["Ga", 0.0, 0.0, 0.3782], ["Ga", 0.1667, 0.3333, 0.3782], ["Ga", 0.3333, 0.6667, 0.3782], ["Ga", 0.3333, 0.1667, 0.3782], ["Ga", 0.5, 0.5, 0.3782], ["Ga", 0.6667, 0.8333, 0.3782], ["Ga", 0.5, 0.0, 0.3782], ["Ga", 0.6667, 0.3333, 0.3782], ["Ga", 0.8333, 0.6667, 0.3782], ["Ga", 0.8333, 0.1667, 0.3782], ["N", 0.1667, 0.6667, 0.3645], ["N", 0.3333, 1.0, 0.3645], ["N", 0.1667, 0.1667, 0.3645], ["N", 0.3333, 0.5, 0.3645], ["N", 0.5, 0.8333, 0.3645], ["N", 0.5, 0.3333, 0.3645], ["N", 0.6667, 0.6667, 0.3645], ["N", 0.8333, 1.0, 0.3645], ["N", 0.6667, 0.1667, 0.3645], ["N", 0.8333, 0.5, 0.3645], ["N", 0.0, 0.8333, 0.3645], ["N", 1.0, 0.3333, 0.3645], ["H", 0.3333, 1.0, 0.3426], ["H", 0.1667, 0.1667, 0.3426], ["H", 0.3333, 0.5, 0.3426], ["H", 0.5, 0.8333, 0.3426], ["H", 0.6667, 0.6667, 0.3426], ["H", 0.6667, 0.1667, 0.3426], ["H", 0.8333, 0.5, 0.3426], ["H", 0.0, 0.8333, 0.3426], ["H", 1.0, 0.3333, 0.3426], ["Ga", 0.0041, 0.4989, 0.9975], ["Ga", 0.168, 0.8325, 0.0031], ["Ga", 0.0078, 0.0013, 0.9992], ["Ga", 0.1708, 0.3324, 0.9972], ["Ga", 0.3326, 0.6641, 0.0028], ["Ga", 0.3353, 0.1654, 0.9992], ["Ga", 0.5002, 0.5002, 0.0015], ["Ga", 0.6703, 0.8332, 0.0075], ["Ga", 0.5038, 0.9995, 0.9991], ["Ga", 0.6721, 0.3321, 0.0007], ["Ga", 0.8377, 0.665, 0.9984], ["Ga", 0.8406, 0.1702, 0.9997], ["N", 0.1664, 0.6645, 0.015], ["N", 0.3379, 1.0, 0.0133], ["N", 0.1704, 0.167, 0.0138], ["N", 0.3339, 0.4989, 0.0144], ["N", 0.5021, 0.8324, 0.0142], ["N", 0.5041, 0.333, 0.0134], ["N", 0.6717, 0.6663, 0.0137], ["N", 0.8387, 0.0012, 0.0128], ["N", 0.6703, 0.1646, 0.0137], ["N", 0.838, 0.4999, 0.0129], ["N", 0.9996, 0.832, 0.014], ["N", 0.0052, 0.3351, 0.0133], ["Ga", 0.1653, 0.6652, 0.0562], ["Ga", 0.3343, 0.0009, 0.0555], ["Ga", 0.1676, 0.1675, 0.0552], ["Ga", 0.3323, 0.4985, 0.0559], ["Ga", 0.4987, 0.8336, 0.0567], ["Ga", 0.5003, 0.3324, 0.0554], ["Ga", 0.6677, 0.6647, 0.0564], ["Ga", 0.8365, 0.0028, 0.0561], ["Ga", 0.6674, 0.1666, 0.0554], ["Ga", 0.8348, 0.5001, 0.055], ["Ga", 0.9994, 0.8331, 0.0556], ["Ga", 0.0017, 0.3347, 0.0549], ["N", 0.0, 0.5, 0.0693], ["N", 0.1667, 0.8333, 0.0693], ["N", 0.0, 0.0, 0.0693], ["N", 0.1667, 0.3333, 0.0693], ["N", 0.3333, 0.6667, 0.0693], ["N", 0.3333, 0.1667, 0.0693], ["N", 0.5, 0.5, 0.0693], ["N", 0.6667, 0.8333, 0.0693], ["N", 0.5, 0.0, 0.0693], ["N", 0.6667, 0.3333, 0.0693], ["N", 0.8333, 0.6667, 0.0693], ["N", 0.8333, 0.1667, 0.0693], ["Ga", 0.0, 0.5, 0.1112], ["Ga", 0.1667, 0.8333, 0.1112], ["Ga", 0.0, 0.0, 0.1112], ["Ga", 0.1667, 0.3333, 0.1112], ["Ga", 0.3333, 0.6667, 0.1112], ["Ga", 0.3333, 0.1667, 0.1112], ["Ga", 0.5, 0.5, 0.1112], ["Ga", 0.6667, 0.8333, 0.1112], ["Ga", 0.5, 0.0, 0.1112], ["Ga", 0.6667, 0.3333, 0.1112], ["Ga", 0.8333, 0.6667, 0.1112], ["Ga", 0.8333, 0.1667, 0.1112], ["N", 0.1667, 0.6667, 0.1249], ["N", 0.3333, 1.0, 0.1249], ["N", 0.1667, 0.1667, 0.1249], ["N", 0.3333, 0.5, 0.1249], ["N", 0.5, 0.8333, 0.1249], ["N", 0.5, 0.3333, 0.1249], ["N", 0.6667, 0.6667, 0.1249], ["N", 0.8333, 1.0, 0.1249], ["N", 0.6667, 0.1667, 0.1249], ["N", 0.8333, 0.5, 0.1249], ["N", 0.0, 0.8333, 0.1249], ["N", 1.0, 0.3333, 0.1249], ["Ga", 0.1667, 0.6667, 0.1668], ["Ga", 0.3333, 1.0, 0.1668], ["Ga", 0.1667, 0.1667, 0.1668], ["Ga", 0.3333, 0.5, 0.1668], ["Ga", 0.5, 0.8333, 0.1668], ["Ga", 0.5, 0.3333, 0.1668], ["Ga", 0.6667, 0.6667, 0.1668], ["Ga", 0.8333, 1.0, 0.1668], ["Ga", 0.6667, 0.1667, 0.1668], ["Ga", 0.8333, 0.5, 0.1668], ["Ga", 0.0, 0.8333, 0.1668], ["Ga", 1.0, 0.3333, 0.1668], ["N", 0.0, 0.5, 0.1805], ["N", 0.1667, 0.8333, 0.1805], ["N", 0.0, 0.0, 0.1805], ["N", 0.1667, 0.3333, 0.1805], ["N", 0.3333, 0.6667, 0.1805], ["N", 0.3333, 0.1667, 0.1805], ["N", 0.5, 0.5, 0.1805], ["N", 0.6667, 0.8333, 0.1805], ["N", 0.5, 0.0, 0.1805], ["N", 0.6667, 0.3333, 0.1805], ["N", 0.8333, 0.6667, 0.1805], ["N", 0.8333, 0.1667, 0.1805], ["Ga", 0.0, 0.5, 0.2224], ["Ga", 0.1667, 0.8333, 0.2224], ["Ga", 0.0, 0.0, 0.2224], ["Ga", 0.1667, 0.3333, 0.2224], ["Ga", 0.3333, 0.6667, 0.2224], ["Ga", 0.3333, 0.1667, 0.2224], ["Ga", 0.5, 0.5, 0.2224], ["Ga", 0.6667, 0.8333, 0.2224], ["Ga", 0.5, 0.0, 0.2224], ["Ga", 0.6667, 0.3333, 0.2224], ["Ga", 0.8333, 0.6667, 0.2224], ["Ga", 0.8333, 0.1667, 0.2224], ["N", 0.1667, 0.6667, 0.2361], ["N", 0.3333, 1.0, 0.2361], ["N", 0.1667, 0.1667, 0.2361], ["N", 0.3333, 0.5, 0.2361], ["N", 0.5, 0.8333, 0.2361], ["N", 0.5, 0.3333, 0.2361], ["N", 0.6667, 0.6667, 0.2361], ["N", 0.8333, 1.0, 0.2361], ["N", 0.6667, 0.1667, 0.2361], ["N", 0.8333, 0.5, 0.2361], ["N", 0.0, 0.8333, 0.2361], ["N", 1.0, 0.3333, 0.2361], ["H", 0.3333, 1.0, 0.2579], ["H", 0.1667, 0.1667, 0.2579], ["H", 0.3333, 0.5, 0.2579], ["H", 0.5, 0.8333, 0.2579], ["H", 0.6667, 0.6667, 0.2579], ["H", 0.6667, 0.1667, 0.2579], ["H", 0.8333, 0.5, 0.2579], ["H", 0.0, 0.8333, 0.2579], ["H", 1.0, 0.3333, 0.2579], ["O", 0.7668, 0.831, 0.6894], ["Sc", 0.1266, 0.868, 0.8722], ["Si", 0.7982, 0.8394, 0.7229], ["O", 0.3393, 0.3308, 0.857], ["O", 0.8408, 0.3303, 0.9113], ["Si", 0.8271, 0.5544, 0.7807], ["O", 0.6819, 0.6892, 0.7375], ["Sc", 0.6646, 0.255, 0.7893], ["O", 0.9644, 0.4856, 0.6353], ["O", 0.1374, 0.1432, 0.7438], ["O", 0.3127, 0.765, 0.7967], ["O", 0.4982, 0.5058, 0.9625], ["O", 0.9739, 0.6679, 0.9064], ["O", 0.23, 0.0549, 0.7938], ["O", 0.5802, 0.2219, 0.8657], ["N", 0.4569, 0.4159, 0.7386], ["Sc", 0.0082, 0.3734, 0.6629], ["Sc", 0.1753, 0.357, 0.8711], ["O", 0.7753, 0.4641, 0.7501], ["Sc", 0.6445, 0.0362, 0.7326], ["O", 0.5065, 0.511, 0.6395], ["Sc", 0.9722, 0.192, 0.7575], ["Sc", 0.728, 0.8128, 0.783], ["O", 0.1515, 0.3414, 0.6376], ["O", 0.4818, 0.6917, 0.918], ["N", 0.8106, 0.1024, 0.8645], ["O", 0.5064, 0.0358, 0.6414], ["Sc", 0.3709, 0.9889, 0.7786], ["O", 0.3305, 0.1726, 0.6406], ["Sc", 0.3527, 0.5088, 0.9339], ["O", 0.2981, 0.8325, 0.6889], ["O", 0.1856, 0.4764, 0.9055], ["O", 0.7846, 0.2087, 0.754], ["O", 0.3461, 0.3271, 0.8014], ["Sc", 0.2468, 0.1667, 0.8296], ["Sc", 0.1511, 0.6735, 0.7625], ["O", 0.7638, 0.9454, 0.7416], ["O", 0.978, 0.5555, 0.7882], ["Sc", 0.0148, 0.4306, 0.8166], ["O", 0.0447, 0.624, 0.7261], ["O", 0.4661, 0.6249, 0.7016], ["N", 0.8413, 0.3988, 0.6834], ["Sc", 0.5222, 0.3844, 0.8775], ["O", 0.2382, 0.7415, 0.9182], ["O", 0.5029, 0.8967, 0.7612], ["O", 0.0568, 0.2022, 0.9047], ["Sc", 0.1245, 0.8244, 0.7128], ["N", 0.5124, 0.1983, 0.6902], ["O", 0.628, 0.0086, 0.9094], ["Sc", 0.3378, 0.7391, 0.8397], ["O", 0.6907, 0.838, 0.6386], ["O", 0.0679, 0.1552, 0.8461], ["O", 0.5964, 0.5531, 0.8513], ["N", 0.9667, 0.8849, 0.7282], ["Sc", 0.4737, 0.3409, 0.6681], ["O", 0.0957, 0.9765, 0.9065], ["Sc", 0.8219, 0.0058, 0.664], ["O", 0.346, 0.1752, 0.9596], ["O", 0.0342, 0.2894, 0.7948], ["Sc", 0.6842, 0.6742, 0.6601], ["O", 0.7111, 0.4468, 0.8028], ["Sc", 0.1826, 0.1671, 0.9349], ["Sc", 0.0944, 0.5885, 0.8881], ["Sc", 0.0217, 0.3317, 0.9341], ["O", 0.8517, 0.1836, 0.9601], ["O", 0.6781, 0.3528, 0.6389], ["O", 0.8169, 0.2681, 0.8203], ["Sc", 0.6649, 0.1844, 0.6666], ["Si", 0.4226, 0.7366, 0.7755], ["O", 0.3173, 0.679, 0.9629], ["Sc", 0.26, 0.4814, 0.7161], ["O", 0.8597, 0.7174, 0.7833], ["O", 0.3569, 0.7006, 0.6396], ["N", 0.5033, 0.9316, 0.8593], ["O", 0.6266, 0.5142, 0.6936], ["Sc", 0.9522, 0.0292, 0.8807], ["O", 0.7525, 0.8859, 0.823], ["Sc", 0.3403, 0.2463, 0.7638], ["Si", 0.4768, 0.0693, 0.8494], ["Sc", 0.4534, 0.8373, 0.928], ["O", 0.9896, 0.0281, 0.6395], ["O", 0.6507, 0.4396, 0.9108], ["N", 0.1774, 0.3311, 0.9575], ["Si", 0.6575, 0.968, 0.8768], ["O", 0.3732, 0.3456, 0.9135], ["Si", 0.0784, 0.0496, 0.7135], ["Sc", 0.6909, 0.1632, 0.9392], ["O", 0.1855, 0.7975, 0.6422], ["Sc", 0.9129, 0.4244, 0.7249], ["O", 0.9977, 0.1139, 0.6942], ["O", 0.3137, 0.0404, 0.8543], ["Sc", 0.585, 0.3291, 0.7264], ["N", 0.1924, 0.8673, 0.7539], ["O", 0.8374, 0.1813, 0.6417], ["O", 0.0095, 0.4101, 0.86], ["Sc", 0.5113, 0.3542, 0.9438], ["O", 0.7174, 0.8572, 0.8822], ["N", 0.187, 0.0266, 0.692], ["Sc", 0.012, 0.8294, 0.9384], ["O", 0.7049, 0.0618, 0.6924], ["O", 0.9582, 0.8645, 0.8573], ["Sc", 0.4344, 0.5059, 0.8225], ["Sc", 0.835, 0.504, 0.9316], ["O", 0.9293, 0.0158, 0.7848], ["O", 0.3058, 0.6251, 0.7526], ["Sc", 0.3283, 0.5057, 0.6567], ["Sc", 0.1613, 0.1697, 0.662], ["O", 0.5284, 0.9948, 0.9603], ["Si", 0.2486, 0.7157, 0.6628], ["O", 0.0569, 0.3624, 0.7309], ["N", 0.0271, 0.5202, 0.9559], ["N", 0.1832, 0.552, 0.6786], ["Sc", 0.8906, 0.107, 0.8213], ["O", 0.6763, 0.3279, 0.9602], ["O", 0.8473, 0.6651, 0.9587], ["N", 0.3003, 0.3525, 0.6841], ["O", 0.5069, 0.0971, 0.8147], ["N", 0.4962, 0.182, 0.7592], ["Sc", 0.0521, 0.9277, 0.7712], ["Sc", 0.3488, 0.0233, 0.6689], ["Si", 0.5494, 0.5604, 0.7188], ["Si", 0.1742, 0.6758, 0.95], ["N", 0.5167, 0.6836, 0.7941], ["O", 0.2789, 0.5304, 0.8402], ["O", 0.0293, 0.9955, 0.9603], ["N", 0.8316, 0.6341, 0.6445], ["Sc", 0.7513, 0.7549, 0.8513], ["Sc", 0.8007, 0.2755, 0.8668], ["O", 0.1585, 0.8079, 0.9631], ["Si", 0.8297, 0.4837, 0.6529], ["N", 0.166, 0.7214, 0.8561]]}, "structure_after_r2scan": {"lattice_angstrom": [[9.567, 5.524, 0.0], [-9.567, 5.524, 0.0], [0.0, 0.0, 46.721]], "sites_fractional": [["Ga", 0.9953, 0.4982, 0.5966], ["Ga", 0.1646, 0.8259, 0.6031], ["Ga", 0.995, 0.0001, 0.6012], ["Ga", 0.1615, 0.3327, 0.5987], ["Ga", 0.3359, 0.6746, 0.5998], ["Ga", 0.3298, 0.1641, 0.6007], ["Ga", 0.5017, 0.502, 0.5994], ["Ga", 0.6675, 0.8349, 0.5999], ["Ga", 0.4993, 0.0035, 0.6028], ["Ga", 0.6651, 0.3342, 0.5987], ["Ga", 0.8342, 0.6633, 0.6038], ["Ga", 0.8321, 0.1677, 0.6015], ["N", 0.1656, 0.6647, 0.5863], ["N", 0.3288, 0.9961, 0.5881], ["N", 0.1651, 0.1665, 0.5868], ["N", 0.3333, 0.5035, 0.5874], ["N", 0.502, 0.8391, 0.5871], ["N", 0.4962, 0.3318, 0.5869], ["N", 0.6696, 0.6674, 0.587], ["N", 0.8317, 0.0027, 0.5862], ["N", 0.6657, 0.1673, 0.5871], ["N", 0.8298, 0.5008, 0.5851], ["N", 0.0002, 0.8323, 0.5892], ["N", 0.9957, 0.3312, 0.5856], ["Ga", 0.1671, 0.6674, 0.5447], ["Ga", 0.3327, 0.9989, 0.5459], ["Ga", 0.1664, 0.166, 0.5451], ["Ga", 0.3335, 0.5009, 0.5451], ["Ga", 0.501, 0.8351, 0.5453], ["Ga", 0.4992, 0.3329, 0.5449], ["Ga", 0.6683, 0.6672, 0.5454], ["Ga", 0.8334, 0.0008, 0.5451], ["Ga", 0.6667, 0.1661, 0.5454], ["Ga", 0.8323, 0.5009, 0.5443], ["Ga", 1.0, 0.8327, 0.5464], ["Ga", 0.9987, 0.332, 0.5443], ["N", 0.0, 0.5, 0.5313], ["N", 0.1667, 0.8333, 0.5313], ["N", 0.0, 0.0, 0.5313], ["N", 0.1667, 0.3333, 0.5313], ["N", 0.3333, 0.6667, 0.5313], ["N", 0.3333, 0.1667, 0.5313], ["N", 0.5, 0.5, 0.5313], ["N", 0.6667, 0.8333, 0.5313], ["N", 0.5, 0.0, 0.5313], ["N", 0.6667, 0.3333, 0.5313], ["N", 0.8333, 0.6667, 0.5313], ["N", 0.8333, 0.1667, 0.5313], ["Ga", 0.0, 0.5, 0.4894], ["Ga", 0.1667, 0.8333, 0.4894], ["Ga", 0.0, 0.0, 0.4894], ["Ga", 0.1667, 0.3333, 0.4894], ["Ga", 0.3333, 0.6667, 0.4894], ["Ga", 0.3333, 0.1667, 0.4894], ["Ga", 0.5, 0.5, 0.4894], ["Ga", 0.6667, 0.8333, 0.4894], ["Ga", 0.5, 0.0, 0.4894], ["Ga", 0.6667, 0.3333, 0.4894], ["Ga", 0.8333, 0.6667, 0.4894], ["Ga", 0.8333, 0.1667, 0.4894], ["N", 0.1667, 0.6667, 0.4757], ["N", 0.3333, 1.0, 0.4757], ["N", 0.1667, 0.1667, 0.4757], ["N", 0.3333, 0.5, 0.4757], ["N", 0.5, 0.8333, 0.4757], ["N", 0.5, 0.3333, 0.4757], ["N", 0.6667, 0.6667, 0.4757], ["N", 0.8333, 1.0, 0.4757], ["N", 0.6667, 0.1667, 0.4757], ["N", 0.8333, 0.5, 0.4757], ["N", 0.0, 0.8333, 0.4757], ["N", 1.0, 0.3333, 0.4757], ["Ga", 0.1667, 0.6667, 0.4338], ["Ga", 0.3333, 1.0, 0.4338], ["Ga", 0.1667, 0.1667, 0.4338], ["Ga", 0.3333, 0.5, 0.4338], ["Ga", 0.5, 0.8333, 0.4338], ["Ga", 0.5, 0.3333, 0.4338], ["Ga", 0.6667, 0.6667, 0.4338], ["Ga", 0.8333, 1.0, 0.4338], ["Ga", 0.6667, 0.1667, 0.4338], ["Ga", 0.8333, 0.5, 0.4338], ["Ga", 0.0, 0.8333, 0.4338], ["Ga", 1.0, 0.3333, 0.4338], ["N", 0.0, 0.5, 0.4201], ["N", 0.1667, 0.8333, 0.4201], ["N", 0.0, 0.0, 0.4201], ["N", 0.1667, 0.3333, 0.4201], ["N", 0.3333, 0.6667, 0.4201], ["N", 0.3333, 0.1667, 0.4201], ["N", 0.5, 0.5, 0.4201], ["N", 0.6667, 0.8333, 0.4201], ["N", 0.5, 0.0, 0.4201], ["N", 0.6667, 0.3333, 0.4201], ["N", 0.8333, 0.6667, 0.4201], ["N", 0.8333, 0.1667, 0.4201], ["Ga", 0.0, 0.5, 0.3782], ["Ga", 0.1667, 0.8333, 0.3782], ["Ga", 0.0, 0.0, 0.3782], ["Ga", 0.1667, 0.3333, 0.3782], ["Ga", 0.3333, 0.6667, 0.3782], ["Ga", 0.3333, 0.1667, 0.3782], ["Ga", 0.5, 0.5, 0.3782], ["Ga", 0.6667, 0.8333, 0.3782], ["Ga", 0.5, 0.0, 0.3782], ["Ga", 0.6667, 0.3333, 0.3782], ["Ga", 0.8333, 0.6667, 0.3782], ["Ga", 0.8333, 0.1667, 0.3782], ["N", 0.1667, 0.6667, 0.3645], ["N", 0.3333, 1.0, 0.3645], ["N", 0.1667, 0.1667, 0.3645], ["N", 0.3333, 0.5, 0.3645], ["N", 0.5, 0.8333, 0.3645], ["N", 0.5, 0.3333, 0.3645], ["N", 0.6667, 0.6667, 0.3645], ["N", 0.8333, 1.0, 0.3645], ["N", 0.6667, 0.1667, 0.3645], ["N", 0.8333, 0.5, 0.3645], ["N", 0.0, 0.8333, 0.3645], ["N", 1.0, 0.3333, 0.3645], ["H", 0.3333, 1.0, 0.3426], ["H", 0.1667, 0.1667, 0.3426], ["H", 0.3333, 0.5, 0.3426], ["H", 0.5, 0.8333, 0.3426], ["H", 0.6667, 0.6667, 0.3426], ["H", 0.6667, 0.1667, 0.3426], ["H", 0.8333, 0.5, 0.3426], ["H", 0.0, 0.8333, 0.3426], ["H", 1.0, 0.3333, 0.3426], ["Ga", 0.0022, 0.499, 0.9971], ["Ga", 0.1662, 0.8326, 0.0027], ["Ga", 0.0061, 0.0014, 0.9992], ["Ga", 0.1686, 0.3323, 0.9969], ["Ga", 0.3308, 0.6648, 0.0024], ["Ga", 0.3331, 0.1654, 0.9988], ["Ga", 0.4981, 0.5008, 0.001], ["Ga", 0.6687, 0.8334, 0.0069], ["Ga", 0.5019, 0.9999, 0.9988], ["Ga", 0.6697, 0.3323, 0.0004], ["Ga", 0.8357, 0.6649, 0.9984], ["Ga", 0.8385, 0.1703, 0.9995], ["N", 0.1649, 0.6649, 0.0149], ["N", 0.3361, 0.0001, 0.0132], ["N", 0.1691, 0.1672, 0.0137], ["N", 0.3325, 0.4999, 0.0142], ["N", 0.5008, 0.8328, 0.014], ["N", 0.502, 0.3334, 0.0133], ["N", 0.6699, 0.6665, 0.0136], ["N", 0.8371, 0.0015, 0.0129], ["N", 0.6686, 0.165, 0.0136], ["N", 0.8362, 0.4997, 0.013], ["N", 0.9983, 0.832, 0.0141], ["N", 0.0033, 0.3353, 0.0132], ["Ga", 0.165, 0.6653, 0.056], ["Ga", 0.334, 0.0009, 0.0553], ["Ga", 0.1676, 0.1677, 0.055], ["Ga", 0.332, 0.4987, 0.0555], ["Ga", 0.4985, 0.8336, 0.0564], ["Ga", 0.5, 0.3325, 0.0552], ["Ga", 0.6675, 0.6648, 0.0561], ["Ga", 0.8363, 0.0027, 0.0559], ["Ga", 0.6672, 0.1667, 0.0552], ["Ga", 0.8347, 0.5, 0.0548], ["Ga", 0.9992, 0.8331, 0.0555], ["Ga", 0.0016, 0.3348, 0.0547], ["N", 0.0, 0.5, 0.0693], ["N", 0.1667, 0.8333, 0.0693], ["N", 0.0, 0.0, 0.0693], ["N", 0.1667, 0.3333, 0.0693], ["N", 0.3333, 0.6667, 0.0693], ["N", 0.3333, 0.1667, 0.0693], ["N", 0.5, 0.5, 0.0693], ["N", 0.6667, 0.8333, 0.0693], ["N", 0.5, 0.0, 0.0693], ["N", 0.6667, 0.3333, 0.0693], ["N", 0.8333, 0.6667, 0.0693], ["N", 0.8333, 0.1667, 0.0693], ["Ga", 0.0, 0.5, 0.1112], ["Ga", 0.1667, 0.8333, 0.1112], ["Ga", 0.0, 0.0, 0.1112], ["Ga", 0.1667, 0.3333, 0.1112], ["Ga", 0.3333, 0.6667, 0.1112], ["Ga", 0.3333, 0.1667, 0.1112], ["Ga", 0.5, 0.5, 0.1112], ["Ga", 0.6667, 0.8333, 0.1112], ["Ga", 0.5, 0.0, 0.1112], ["Ga", 0.6667, 0.3333, 0.1112], ["Ga", 0.8333, 0.6667, 0.1112], ["Ga", 0.8333, 0.1667, 0.1112], ["N", 0.1667, 0.6667, 0.1249], ["N", 0.3333, 1.0, 0.1249], ["N", 0.1667, 0.1667, 0.1249], ["N", 0.3333, 0.5, 0.1249], ["N", 0.5, 0.8333, 0.1249], ["N", 0.5, 0.3333, 0.1249], ["N", 0.6667, 0.6667, 0.1249], ["N", 0.8333, 1.0, 0.1249], ["N", 0.6667, 0.1667, 0.1249], ["N", 0.8333, 0.5, 0.1249], ["N", 0.0, 0.8333, 0.1249], ["N", 1.0, 0.3333, 0.1249], ["Ga", 0.1667, 0.6667, 0.1668], ["Ga", 0.3333, 1.0, 0.1668], ["Ga", 0.1667, 0.1667, 0.1668], ["Ga", 0.3333, 0.5, 0.1668], ["Ga", 0.5, 0.8333, 0.1668], ["Ga", 0.5, 0.3333, 0.1668], ["Ga", 0.6667, 0.6667, 0.1668], ["Ga", 0.8333, 1.0, 0.1668], ["Ga", 0.6667, 0.1667, 0.1668], ["Ga", 0.8333, 0.5, 0.1668], ["Ga", 0.0, 0.8333, 0.1668], ["Ga", 1.0, 0.3333, 0.1668], ["N", 0.0, 0.5, 0.1805], ["N", 0.1667, 0.8333, 0.1805], ["N", 0.0, 0.0, 0.1805], ["N", 0.1667, 0.3333, 0.1805], ["N", 0.3333, 0.6667, 0.1805], ["N", 0.3333, 0.1667, 0.1805], ["N", 0.5, 0.5, 0.1805], ["N", 0.6667, 0.8333, 0.1805], ["N", 0.5, 0.0, 0.1805], ["N", 0.6667, 0.3333, 0.1805], ["N", 0.8333, 0.6667, 0.1805], ["N", 0.8333, 0.1667, 0.1805], ["Ga", 0.0, 0.5, 0.2224], ["Ga", 0.1667, 0.8333, 0.2224], ["Ga", 0.0, 0.0, 0.2224], ["Ga", 0.1667, 0.3333, 0.2224], ["Ga", 0.3333, 0.6667, 0.2224], ["Ga", 0.3333, 0.1667, 0.2224], ["Ga", 0.5, 0.5, 0.2224], ["Ga", 0.6667, 0.8333, 0.2224], ["Ga", 0.5, 0.0, 0.2224], ["Ga", 0.6667, 0.3333, 0.2224], ["Ga", 0.8333, 0.6667, 0.2224], ["Ga", 0.8333, 0.1667, 0.2224], ["N", 0.1667, 0.6667, 0.2361], ["N", 0.3333, 1.0, 0.2361], ["N", 0.1667, 0.1667, 0.2361], ["N", 0.3333, 0.5, 0.2361], ["N", 0.5, 0.8333, 0.2361], ["N", 0.5, 0.3333, 0.2361], ["N", 0.6667, 0.6667, 0.2361], ["N", 0.8333, 1.0, 0.2361], ["N", 0.6667, 0.1667, 0.2361], ["N", 0.8333, 0.5, 0.2361], ["N", 0.0, 0.8333, 0.2361], ["N", 1.0, 0.3333, 0.2361], ["H", 0.3333, 1.0, 0.2579], ["H", 0.1667, 0.1667, 0.2579], ["H", 0.3333, 0.5, 0.2579], ["H", 0.5, 0.8333, 0.2579], ["H", 0.6667, 0.6667, 0.2579], ["H", 0.6667, 0.1667, 0.2579], ["H", 0.8333, 0.5, 0.2579], ["H", 0.0, 0.8333, 0.2579], ["H", 1.0, 0.3333, 0.2579], ["O", 0.7583, 0.827, 0.6897], ["Sc", 0.1169, 0.8615, 0.8728], ["Si", 0.7889, 0.8356, 0.7232], ["O", 0.3292, 0.3253, 0.8572], ["O", 0.8355, 0.3301, 0.9117], ["Si", 0.8138, 0.5492, 0.7812], ["O", 0.67, 0.6863, 0.7377], ["Sc", 0.6535, 0.25, 0.7897], ["O", 0.9584, 0.4799, 0.6355], ["O", 0.127, 0.1386, 0.7437], ["O", 0.3008, 0.7594, 0.7967], ["O", 0.4943, 0.5058, 0.9621], ["O", 0.9686, 0.6673, 0.9067], ["O", 0.2186, 0.0489, 0.7939], ["O", 0.5691, 0.2165, 0.8658], ["N", 0.443, 0.4122, 0.7388], ["Sc", 0.0033, 0.3698, 0.664], ["Sc", 0.1653, 0.3526, 0.8705], ["O", 0.7632, 0.4591, 0.7505], ["Sc", 0.6347, 0.032, 0.7327], ["O", 0.501, 0.5087, 0.6396], ["Sc", 0.9591, 0.1853, 0.7573], ["Sc", 0.7156, 0.81, 0.7833], ["O", 0.1473, 0.3408, 0.638], ["O", 0.4767, 0.6936, 0.918], ["N", 0.8023, 0.0992, 0.8644], ["O", 0.5002, 0.0344, 0.6413], ["Sc", 0.3593, 0.9827, 0.7791], ["O", 0.3237, 0.1684, 0.6407], ["Sc", 0.348, 0.5086, 0.9331], ["O", 0.2901, 0.8283, 0.6891], ["O", 0.1792, 0.473, 0.9054], ["O", 0.7741, 0.2045, 0.7543], ["O", 0.3332, 0.3206, 0.8018], ["Sc", 0.2368, 0.1603, 0.8298], ["Sc", 0.1395, 0.6668, 0.7629], ["O", 0.7558, 0.9437, 0.7414], ["O", 0.9646, 0.5506, 0.7885], ["Sc", 0.0026, 0.4261, 0.8168], ["O", 0.0338, 0.6179, 0.7266], ["O", 0.4559, 0.6182, 0.701], ["N", 0.8342, 0.3951, 0.6835], ["Sc", 0.5124, 0.3795, 0.8772], ["O", 0.2312, 0.7386, 0.9179], ["O", 0.4931, 0.8901, 0.7613], ["O", 0.0494, 0.1983, 0.9051], ["Sc", 0.1152, 0.8185, 0.7132], ["N", 0.5057, 0.1953, 0.6904], ["O", 0.623, 0.009, 0.9093], ["Sc", 0.3279, 0.7336, 0.8395], ["O", 0.6859, 0.8331, 0.6386], ["O", 0.0579, 0.1508, 0.8461], ["O", 0.5858, 0.5492, 0.8516], ["N", 0.957, 0.88, 0.7285], ["Sc", 0.4687, 0.3375, 0.6678], ["O", 0.092, 0.9745, 0.9069], ["Sc", 0.8152, 0.0016, 0.6643], ["O", 0.3421, 0.1739, 0.9595], ["O", 0.0209, 0.2856, 0.7947], ["Sc", 0.6782, 0.6699, 0.6607], ["O", 0.697, 0.4413, 0.8031], ["Sc", 0.1773, 0.1641, 0.9345], ["Sc", 0.084, 0.5816, 0.888], ["Sc", 0.0163, 0.3286, 0.9338], ["O", 0.8466, 0.1824, 0.9601], ["O", 0.6726, 0.349, 0.6389], ["O", 0.8052, 0.2651, 0.8209], ["Sc", 0.6586, 0.1806, 0.6669], ["Si", 0.4112, 0.7308, 0.7758], ["O", 0.3127, 0.6791, 0.9628], ["Sc", 0.2521, 0.471, 0.7173], ["O", 0.846, 0.7121, 0.7837], ["O", 0.3515, 0.6984, 0.6398], ["N", 0.4928, 0.9258, 0.8601], ["O", 0.6176, 0.5097, 0.6942], ["Sc", 0.9421, 0.0254, 0.8806], ["O", 0.7447, 0.8824, 0.8235], ["Sc", 0.3277, 0.2403, 0.7641], ["Si", 0.4661, 0.0629, 0.8498], ["Sc", 0.4464, 0.839, 0.9273], ["O", 0.9836, 0.0256, 0.6393], ["O", 0.6449, 0.4364, 0.9104], ["N", 0.1733, 0.3301, 0.9573], ["Si", 0.6492, 0.9646, 0.8767], ["O", 0.3672, 0.3439, 0.9135], ["Si", 0.0691, 0.0437, 0.7137], ["Sc", 0.6868, 0.1635, 0.9389], ["O", 0.1798, 0.7939, 0.6421], ["Sc", 0.9011, 0.4183, 0.7255], ["O", 0.9902, 0.1091, 0.694], ["O", 0.3029, 0.0332, 0.8545], ["Sc", 0.5724, 0.3244, 0.7269], ["N", 0.1809, 0.8611, 0.7544], ["O", 0.8314, 0.177, 0.6418], ["O", 0.9997, 0.4034, 0.8603], ["Sc", 0.5059, 0.3535, 0.9433], ["O", 0.7098, 0.855, 0.8823], ["N", 0.1775, 0.0201, 0.6922], ["Sc", 0.0058, 0.828, 0.9383], ["O", 0.6977, 0.0582, 0.6927], ["O", 0.948, 0.8592, 0.8584], ["Sc", 0.424, 0.5002, 0.8225], ["Sc", 0.8281, 0.5025, 0.9315], ["O", 0.9181, 0.0116, 0.7848], ["O", 0.295, 0.6181, 0.7529], ["Sc", 0.3248, 0.5055, 0.6581], ["Sc", 0.155, 0.1651, 0.6624], ["O", 0.5239, 0.9957, 0.9602], ["Si", 0.2422, 0.712, 0.663], ["O", 0.0452, 0.3551, 0.73], ["N", 0.023, 0.5194, 0.9558], ["N", 0.1767, 0.5485, 0.6788], ["Sc", 0.8814, 0.1038, 0.8211], ["O", 0.6712, 0.3276, 0.9603], ["O", 0.8421, 0.6634, 0.959], ["N", 0.2948, 0.3473, 0.684], ["O", 0.4961, 0.0895, 0.8151], ["N", 0.4844, 0.1765, 0.7595], ["Sc", 0.0395, 0.9216, 0.7718], ["Sc", 0.3412, 0.0188, 0.6694], ["Si", 0.5394, 0.5565, 0.7191], ["Si", 0.1694, 0.6749, 0.9497], ["N", 0.5056, 0.6799, 0.7949], ["O", 0.2682, 0.5251, 0.8403], ["O", 0.0254, 0.9947, 0.9605], ["N", 0.8238, 0.6286, 0.6443], ["Sc", 0.7415, 0.7502, 0.8516], ["Sc", 0.7901, 0.2715, 0.8667], ["O", 0.1534, 0.8066, 0.963], ["Si", 0.8243, 0.4796, 0.653], ["N", 0.1541, 0.7128, 0.856]]}, "definitions": "The barrier for holes is the channel's valence edge less the insulator's, and that for electrons is the insulator's conduction edge less the channel's. By our own rule, the glass's valence edge passes over one filled level for every 20 anions, which in oxides usually puts it 0.2 to 0.7 eV under the highest, and with nitrogen can put it further. Its conduction edge passes over up to as many empty levels that are spread over fewer than ten atoms.", "run_times": ["r²SCAN and HSE06 on the channel's crystal (4 atoms): 11 s on 16 vCPUs (Intel Xeon).", "melt, quench and vibrations of the glass with PET-MAD, 6 runs (110 atoms): 986 to 1,568 s each on 4 vCPUs (AMD EPYC, Intel Xeon).", "r²SCAN relaxation of the glass in the DFT code, 6 runs (110 atoms): 119 to 1,119 s each on 16 vCPUs (AMD EPYC, Intel Xeon).", "levels of the glass in the DFT code, once with HSE06 and twice with dielectric-dependent PBE0, 6 runs (110 atoms): 229 to 395 s each on 16 vCPUs (AMD EPYC, Intel Xeon).", "melt and quench of the insulator on the channel with PET-MAD, 10 runs (299 atoms): 839 to 1,743 s each on 16 vCPUs (AMD EPYC, Intel Xeon).", "r²SCAN relaxation of the stack in the DFT code, 10 runs (389 atoms): 345 to 870 s each on 16 vCPUs (AMD EPYC, Intel Xeon)."]}